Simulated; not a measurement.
{"formula": "Au2SnTe3", "space_group": "C2/m", "property": "electric field gradients and quadrupole couplings", "method": {"name": "r²SCAN+rVV10", "program": "dft", "known_error": "These runs use's own PAW data, which differ from the ground state's."}, "notes": ["The gradients are for atoms at rest. Vzz is the tensor's principal value of largest size. A coupling is the size of eQVzz/h, for the isotope's tabulated quadrupole moment Q (Stone, IAEA, INDC(NDS)-0833, 2021). A site's number counts its element's sites in the structure's order.", "Spin–orbit coupling is left out, which can move the gradients at and beside Au, Sn and Te. In our tests it moved some heavy elements' by next to nothing, and Bi's in Bi₂Se₃ by over half."], "caution": "Some of these results are doubtful; see the notes after them.", "values": {"sites": {"Au1": {"Vzz_1e21_V_per_m2": 10.1, "asymmetry": 0.74, "Vzz_axis": "towards a neighbouring Te", "isotope": "197Au", "quadrupole_coupling_size_MHz": 133, "highest_NQR_line_MHz": 72.5}, "Au2": {"Vzz_1e21_V_per_m2": -13.4, "asymmetry": 0.46, "Vzz_axis": "along a (towards a neighbouring Te)", "isotope": "197Au", "quadrupole_coupling_size_MHz": 177, "highest_NQR_line_MHz": 91.7}, "Sn": {"Vzz_1e21_V_per_m2": -11.1, "asymmetry": 0.35}, "Te1": {"Vzz_1e21_V_per_m2": -16.8, "asymmetry": 0.16}, "Te2": {"Vzz_1e21_V_per_m2": 17.3, "asymmetry": 0.07}, "Te3": {"Vzz_1e21_V_per_m2": -25.1, "asymmetry": 0.3}}}, "structure": {"cell": {"a": 23.105, "b": 4.259, "c": 7.29, "beta": 95.72}, "sites": [["Au", "4i", 0.0393, 0, 0.1595], ["Au", "4i", 0.3144, 0, 0.6652], ["Sn", "4i", 0.3451, 0, 0.0271], ["Te", "4i", 0.084, 0, 0.8099], ["Te", "4i", 0.2625, 0, 0.2988], ["Te", "4i", 0.428, 0, 0.6266]], "relaxed_in": "r²SCAN+rVV10", "starting_structure": "a calculated one from the Alexandria database"}, "ground_state": {"method": "r²SCAN+rVV10", "program": "dft", "energy_above_hull_meV_per_atom": 120, "magnetic_order": "none"}, "notes_on_the_results": {"notes": ["By Löwdin's projections in the DFT code, Au1's d orbitals hold 9.72 electrons, and dxy + dx²−y² − (dxz + dyz)/2 − dz² is −0.04, with z along the axis of Vzz; Au2's d orbitals hold 9.63 electrons, and dxy + dx²−y² − (dxz + dyz)/2 − dz² is +0.02, with z along the axis of Vzz. These counts move charge from anions to cations, so they compare only between sites with like neighbours, and to about 0.03 electron. A positive imbalance makes Vzz more positive, but uneven p orbitals, which aren't counted, often outweigh it.", "The gradient at Au1 and Au2 is less sure than the known error says. Those of linear gold(I) were 11 to 38% too small, and those of square-planar gold(III) up to 1.9 mm/s off, most of all where the measured one is near zero.", "At Sn, Te1, Te2 and Te3, a coarser mesh of k-points may change the gradient by up to a quarter, or by 0.04 × 10²¹ V/m² where it is small.", "The remaining notes are on the crystal's structure and ground state.", "Another structure of this formula, one built by analogy in space group Cc, lies 12 meV per atom below the crystal."]}, "run_times": {"this_property": ["r²SCAN+rVV10 single point with electric field gradients (12 atoms, 560 k-points): 33 s on 16 vCPUs (Intel Xeon).", "r²SCAN+rVV10 single point with electric field gradients on a coarser k-mesh as a check (12 atoms, 288 k-points): 1.9 min on 4 vCPUs (Intel Xeon).", "r²SCAN+rVV10 single point (12 atoms, 288 k-points): 72 s on 16 vCPUs (Intel Xeon).", "Together these used 36 vCPU-minutes."]}}